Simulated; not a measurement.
{"formula": "Ta5S8", "space_group": "C2/m", "property": "orbital make-up of the electronic states", "method": {"name": "r²SCAN+rVV10, with Löwdin's projections of the states", "program": "our DFT code", "known_error": "In our tests on 61 crystals, our DFT code and VASP agreed within 0.05 eV on a centre and 1 point on a share nine times in ten, but another choice of orbitals often changes a share by 10 to 60% of itself, and typically moves a centre by 0.1 eV, or by 0.3 for an early metal's d and 0.7 for a metal's p."}, "notes": ["Our DFT code projects the states on free atoms' orbitals, made orthogonal by Löwdin's method, and our own script averages over energy, so counts and shares are approximate.", "A shell's centre is the mean energy of the middle 80% of its filled states, over all its element's atoms, and its marks are the means around their 10% and 90% points. Its count includes its share of the bonds, so a formally empty shell has one too.", "Energies are from the Fermi level, and states are counted down to −17 eV. A shell may have gaps between its marks, so its centre is a mean and needn't be a level. Weight in a distant band can pull a mark far out, and the centre too.", "Densities of states are of both spins, and are converged to about 5%, except beside narrow peaks and in dips. Those at the Fermi level are averaged over about 0.1 eV, so beside a steep edge they take in its tail.", "The rest of the states lies in shells that aren't named, such as most elements' outer s, or in no orbital, as between the atoms. Most metals' empty p shells aren't projected on, so their neighbours' counts and shares take in part of that weight.", "These states are calculated without spin–orbit coupling, which would split Ta 5d."], "caution": "The crystal's structure or ground state is in some doubt; see the notes after the results.", "structure": {"cell": {"a": 25.487, "b": 3.261, "c": 5.747, "beta": 102.03}, "sites": [["Ta", "2a", 0, 0, 0], ["Ta", "4i", 0.1293, 0, 0.1302], ["Ta", "4i", 0.3717, 0, 0.3631], ["S", "4i", 0.0637, 0, 0.7393], ["S", "4i", 0.1914, 0, 0.8587], ["S", "4i", 0.3093, 0, 0.6411], ["S", "4i", 0.4371, 0, 0.7548]], "relaxed_in": "r²SCAN+rVV10", "starting_structure": "a calculated one from the Materials Project"}, "values": {"filled_shells": {"Ta 5d": {"electrons_per_atom": 4.0, "centre_eV": null, "lower_mark_eV": null, "upper_mark_eV": -0.5}, "S 3p": {"electrons_per_atom": 4.4, "centre_eV": -4.32, "lower_mark_eV": -6.9, "upper_mark_eV": -2.1}}, "states_at_the_fermi_level_per_eV_per_atom": 0.19, "mean_states_per_eV_per_atom_in_ranges_from_the_fermi_level": {"−1.5 to 0 eV": 0.45, "−0.3 to 0 eV": 0.23, "0 to 0.3 eV": 0.23, "0 to 1.5 eV": 0.23}, "shares_at_the_fermi_level_percent": {"Ta 5d": 71, "S 3p": 24, "the rest": 6}, "states_at_the_fermi_level_per_eV_per_atom_of_its_element": {"Ta 5d": 0.35, "S 3p": 0.073}}, "ground_state": {"method": "r²SCAN+rVV10", "program": "our DFT code", "energy_above_hull_meV_per_atom": 35, "magnetic_order": "antiferromagnetic"}, "notes_on_the_results": {"notes": ["Part of Ta 5d lies far down, among the s bands, which pull its lower mark down to −9.9 eV, and can pull its centre too, which comes out at −3.47 eV, so neither is given as a value.", "Within 1.5 eV of the Fermi level the density of states, per eV and atom and averaged over about 0.1 eV, is highest (0.83) at −0.65 eV. It stays above half of that from −1.08 to −0.33 eV. Within 1.5 eV of the Fermi level it is lowest (0.063) at the lower end of that range.", "The remaining notes are on the crystal's structure and ground state.", "The crystal lies 35 meV per atom above another structure of this formula, one built by analogy with a form of Nb₄VS₈, in space group P6_3/mmc.", "Only some starts reach its moments, and DFT often gives such a metal moments that the real one lacks, so this one's may not be real.", "Spin–orbit coupling takes the ground state's largest spin moment from 0.18 to 0.12 μB."]}, "run_times": {"this_property": ["Our DFT code, r²SCAN+rVV10 single point with density of states (26 atoms, 126 k-points, 720-point k-mesh for the density of states, spin-polarised): 3.4 min on 16 vCPUs (AMD EPYC)."]}}